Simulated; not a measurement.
{"formula": "ZrV2Ga4", "space_group": "I4/mmm", "property": "surface energy and work function", "of": {"face": "(1 1 0)", "terminations": ["ZrGa2, with Ga at 1.80 Å beneath it as cut", "Ga, with 2 V at 0.48 Å beneath it as cut"]}, "method": {"name": "r²SCAN on a slab", "program": "dft", "known_error": "In our r²SCAN tests on four faces of Fe and Ni, work functions were 0.25 to 1.0 eV too low, and Fe's mean surface energy matched measurement; other magnets' are untested."}, "notes": ["The slab was started in the crystal's magnetic order, and no other was tried at the face.", "The surface stress is rough: in our test on one face of a metal, it went from 0.8 to 1.9 N/m with the mesh and the thickness.", "The moments are sizes, for each element's outermost atoms, however deep those lie. Each is within a sphere whose radius is about 0.4 of its atom's shortest bond, so a change in that bond at the face changes the value by that alone.", "The cut breaks 16.8 V–Ga (2.67 Å), 16.8 Zr–V (3.48 Å), 12.6 Zr–Ga (2.77 to 3.17 Å) and 8.4 Ga–Ga (2.54 Å) bonds per nm², for the two new faces together.", "The slab's two sides differ, so its energy and stress are their means, and any pair of numbers is in the order of the terminations.", "The slab is bare and stoichiometric. A learned potential (PET-OMat) chose its cut and starting positions, from which r²SCAN relaxed it, with its middle held. A reconstruction may have been missed, and no other thickness was tried."], "caution": "The crystal's structure or ground state is in some doubt; see the notes after the results.", "structure": {"cell": {"a": 6.453, "c": 5.219}, "sites": [["Zr", "2a", 0, 0, 0], ["V", "4d", 0, 0.5, 0.25], ["Ga", "8h", 0.3032, 0.3032, 0]], "relaxed_in": "r²SCAN", "starting_structure": "a calculated one from the Materials Project", "slab": {"atoms": 42, "thickness_A": 13.7, "surface_cell": {"a": 5.22, "b": 9.13, "gamma": 90.0}}}, "values": {"mean_surface_energy_J_per_m2": 1.81, "work_function_eV": [3.95, 4.89], "mean_tensile_surface_stress_averaged_over_directions_N_per_m": 2.2, "outer_atoms_move_out_from_slab_middle_A": [{"Ga": 0.09, "Zr": -0.07}, {"Ga": 0.11}], "moment_within_spheres_of_topmost_atoms_μB": [{"V": 1.44}, {"V": 1.85}], "their_moment_within_spheres_in_the_crystal_μB": [{"V": 1.43}, {"V": 1.43}]}, "ground_state": {"method": "r²SCAN", "program": "dft", "energy_above_hull_meV_per_atom": 0, "magnetic_order": "antiferromagnetic"}, "notes_on_the_results": {"notes": ["The remaining notes are on the crystal's structure and ground state.", "Only some starts reach its moments, and DFT often gives such a metal moments that the real one lacks, so this one's may not be real."]}, "run_times": {"this_property": ["The learned potential PET-OMat, first guess at the structure, which DFT may not use (14 atoms): 8 s on 4 vCPUs (Intel Xeon).", "The learned potential PET-OMat, screening and relaxations of candidate slabs, 4 runs: from 73 s (at most 96 atoms, 1 face) to 4.0 min (at most 96 atoms, 9 faces) on 16 vCPUs (AMD EPYC), summing to 9.0 min.", "r²SCAN relaxation in a fixed cell, 3 runs (spin-polarised, cell with vacuum, 6 steps): from 62 s (28 atoms, 42 k-points) to 2.1 min (42 atoms, 30 k-points) on 16 vCPUs (AMD EPYC), summing to 5.1 min.", "r²SCAN single point, 6 runs (spin-polarised): from 63 s (14 atoms, 990 k-points) to 2.6 min (42 atoms, 66 k-points, cell with vacuum) on 16 vCPUs (AMD EPYC), summing to 9.1 min.", "Together these used 6.2 vCPU-hours.", "These runs were for 3 cuts of its faces together."]}}